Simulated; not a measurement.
{"formula": "AgCl2", "space_group": "C2/m", "property": "orbital make-up of the electronic states", "method": {"name": "r²SCAN+rVV10, with Löwdin's projections of the states", "program": "our DFT code", "known_error": "In our tests on 61 crystals, our DFT code and VASP agreed within 0.05 eV on a centre and 1 point on a share nine times in ten, but another choice of orbitals often changes a share by 10 to 60% of itself, and typically moves a centre by 0.1 eV, or by 0.3 for an early metal's d and 0.7 for a metal's p."}, "notes": ["Our DFT code projects the states on free atoms' orbitals, made orthogonal by Löwdin's method, and our own script averages over energy, so counts and shares are approximate.", "A shell's centre is the mean energy of the middle 80% of its filled states, over all its element's atoms, and its marks are the means around their 10% and 90% points. Its count includes its share of the bonds, so a formally empty shell has one too.", "Energies are from the valence-band top, and states are counted down to −12 eV, or −17 for Cl 3p. A shell may have gaps between its marks, so its centre is a mean and needn't be a level. Weight in a distant band can pull a mark far out, and the centre too.", "The shares of the highest filled and the lowest empty state are means over any states that are degenerate with them. Those within 0.3 eV can differ, since a flatter band nearby can outweigh that state.", "The rest of the states lies in shells that aren't named, such as most elements' outer s, or in no orbital, as between the atoms. Most metals' empty p shells aren't projected on, so their neighbours' counts and shares take in part of that weight.", "The remaining notes are on the crystal's structure and ground state.", "Without a U, the gap in r²SCAN+rVV10 of a compound with moments on an open d shell can be several times too narrow.", "r²SCAN+rVV10 can choose the wrong magnetic order, or give one to a crystal that really has none."], "caution": "The crystal's structure or ground state is in some doubt; see the notes after the results.", "structure": {"cell": {"a": 7.164, "b": 3.561, "c": 6.73, "beta": 123.28}, "sites": [["Ag", "2a", 0, 0, 0], ["Cl", "4i", 0.5061, 0, 0.2556]], "relaxed_in": "r²SCAN+rVV10", "starting_structure": "a calculated one, made by putting other elements into a structure from the Materials Project or the Crystallography Open Database and relaxing it with the learned potential PET-OMat"}, "values": {"filled_shells": {"Ag 4d": {"electrons_per_atom": 9.5, "centre_eV": -3.37, "lower_mark_eV": -4.9, "upper_mark_eV": -1.4}, "Cl 3p": {"electrons_per_atom": 5.4, "centre_eV": -2.62, "lower_mark_eV": -4.8, "upper_mark_eV": -0.7}}, "shares_within_0.3_eV_of_the_valence_band_top_percent": {"Cl 3p": 69, "Ag 4d": 29, "the rest": 2}, "shares_within_0.3_eV_of_the_conduction_band_bottom_percent": {"Cl 3p": 63, "Ag 4d": 35, "the rest": 2}, "shares_of_the_highest_filled_state_percent": {"Cl 3p": 73, "Ag 4d": 26, "the rest": 1}, "shares_of_the_lowest_empty_state_percent": {"Cl 3p": 60, "Ag 4d": 38, "the rest": 2}}, "ground_state": {"method": "r²SCAN+rVV10", "program": "our DFT code", "energy_above_hull_meV_per_atom": 7, "magnetic_order": "antiferromagnetic"}, "notes_on_the_results": {"notes": ["The remaining notes are on the crystal's structure and ground state.", "Learned potentials relaxed some other structures of this formula and put them higher, and DFT didn't calculate them, so one may still be lower.", "A non-collinear magnetic order, of which none was calculated, is likely to be lower.", "In its magnetic order, a distortion shifts atoms by up to 0.02 Å, which is averaged out in the structure that is given."]}, "run_times": {"this_property": ["Our DFT code, r²SCAN+rVV10 single point with density of states (12 atoms, 96 k-points, 672-point k-mesh for the density of states, spin-polarised): 51 s on 16 vCPUs (AMD EPYC)."]}}